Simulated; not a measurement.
{"formula": "C20H36BrCuN4", "space_group": "I-4m2", "property": "band gap", "method": {"name": "HSE06, without phonons or spin–orbit coupling, but for the values that name the coupling", "program": "dft", "known_error": "In our tests on crystals of molecules or rare-gas atoms, HSE06's gap was 2 to 4.6 eV narrower than our G₀W₀'s and 3.8 narrower than one measured band gap, though 0.3 above one edge of absorption."}, "notes": ["HSE06's band edges were sought on its k-mesh, at points where the ground state's bands lie at or near their edges, and where its own levels pointed to a narrower gap. So a place that symmetry doesn't fix is usually taken from those bands, and is only rough.", "Coordinates of k are in the reciprocal axes of the conventional cell."], "values": {"band_gap_eV": 4.7, "gap_type": "indirect", "valence_top_at": "near k = (0, 0, 0.52)", "conduction_bottom_at": "zone-boundary point k = (0.5, 0.5, 0)", "least_direct_gap_eV": 4.75, "least_direct_gap_at": "zone-boundary point k = (0.5, 0.5, 0)", "band_gap_with_spin_orbit_eV": 4.61}, "structure": {"cell": {"a": 15.107, "c": 5.504}, "sites": [["N", "8i", 0.1694, 0, 0.3079], ["H", "8i", 0.3902, 0, 0.336], ["H", "16j", 0.0585, 0.3224, 0.8727], ["H", "16j", 0.0847, 0.2041, 0.2771], ["H", "16j", 0.081, 0.3214, 0.3126], ["H", "16j", 0.1425, 0.2556, 0.5208], ["Cu", "2a", 0, 0, 0], ["C", "8i", 0.1042, 0, 0.1963], ["C", "8i", 0.2532, 0, 0.4337], ["C", "8i", 0.3265, 0, 0.2427], ["C", "16j", 0.083, 0.2582, 0.4085], ["Br", "2c", 0, 0.5, 0.25]], "relaxed_in": "r²SCAN+rVV10", "starting_structure": "a measured one from the Crystallography Open Database"}, "ground_state": {"method": "r²SCAN+rVV10", "program": "dft", "energy_above_hull_meV_per_atom": 157, "band_gap_eV": 3.77, "magnetic_order": "none"}, "notes_on_the_results": {"notes": ["The gap with spin–orbit coupling is HSE06's, less the 0.09 eV that the coupling takes from the gap in r²SCAN on this structure."]}, "run_times": {"this_property": ["HSE06 single point with band energies (62 atoms, 24 k-points, bands at 2 k-points): 44 s on 32 vCPUs (AMD EPYC).", "r²SCAN single point (62 atoms, 24 k-points): 28 s on 4 vCPUs (AMD EPYC).", "r²SCAN single point (62 atoms, 81 k-points): 17 s on 16 vCPUs (AMD EPYC).", "r²SCAN single point with band energies, 3 runs (62 atoms, 24 k-points): from 14 s (bands at 13 k-points) to 23 s (bands at 36 k-points) on 16 vCPUs (AMD EPYC), summing to 54 s.", "r²SCAN+SOC single point with band energies (62 atoms, 24 k-points, with a search for the band edges over many further k-points): 80 s on 16 vCPUs (AMD EPYC).", "Together these used 66 vCPU-minutes.", "Of these, the runs added for a study of the band edges with spin–orbit coupling (methods run: r²SCAN, r²SCAN+SOC) used 42 vCPU-minutes.", "A calculation may also rest on runs that weren't added for it."]}}